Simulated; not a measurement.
{"formula": "CaCeCuSe3", "space_group": "Cmcm", "property": "magnetic ground state among collinear orders", "method": {"name": "r²SCAN+rVV10", "program": "dft", "known_error": "On compounds of Ce, Yb and the actinides in our tests, it told rightly whether a magnet has a net moment or is an antiferromagnet in 29 of 41, and gave moments to 30 of 43 that have no magnetic order. Its competing phases and elements may have used any of our builds. Put on one zero, their energies agreed within 0.13 meV per atom in nine of ten, but about one magnetic run in fifty ended in another state."}, "notes": ["The moments are spins alone, and a site's is that within a sphere whose radius is about 0.4 of its atom's shortest bond.", "r²SCAN leaves the 4f electron of trivalent Ce at the Fermi level, which can make an insulator a metal. A partly filled 4f shell has several states in r²SCAN, and a calculation can end in one that is up to 0.1 eV per atom above the lowest.", "Beside the open 4f shell of trivalent Ce, Eu or Yb, the gap in r²SCAN+rVV10 usually opens at the 4f levels, and was 4 to 8 times too narrow in our tests on five oxides.", "The moment on Ce is the spin alone, without the orbital moment, which opposes the spin and is usually larger."], "caution": "Some of these results are doubtful; see the notes after them.", "structure": {"cell": {"a": 4.062, "b": 13.045, "c": 11.053}, "sites": [["Ca", "4c", 0, 0.2451, 0.25], ["Ce", "4a", 0, 0, 0], ["Cu", "4c", 0, 0.5263, 0.25], ["Se", "4c", 0, 0.9145, 0.25], ["Se", "8f", 0, 0.3527, 0.5824]], "relaxed_in": "r²SCAN+rVV10", "starting_structure": "a calculated one from the Open Quantum Materials Database"}, "values": {"magnetic_order": "antiferromagnetic", "kind_of_order_is_decided_in_this_method": false, "net_moment_μB_per_formula_unit": 0.0, "site_moments_μB": {"Ce": [1.01, -1.01]}, "list_of_orders": [{"order": "the ground state's order (spins opposed in all of the Ce–Ce pairs at 4.03 Å, half at 5.51 Å and half at 6.86 Å)", "energy_meV_per_magnetic_atom": -141}, {"order": "spins opposed in all of the Ce–Ce pairs at 4.03 Å, none at 5.51 Å and half at 6.86 Å", "energy_meV_per_magnetic_atom": -141}, {"order": "spins opposed in all of the Ce–Ce pairs at 4.03 Å, all at 5.51 Å and half at 6.86 Å", "energy_meV_per_magnetic_atom": -93}, {"order": "parallel spins", "energy_meV_per_magnetic_atom": 0}]}, "ground_state": {"method": "r²SCAN+rVV10", "program": "dft", "energy_above_hull_meV_per_atom": 38}, "notes_on_the_results": {"notes": ["By their coarse meshes of k-points, the list's energies can be several meV off.", "The magnetic order is undecided, since the states that were compared may fill their orbitals differently. The values are for the one that ends lowest. Spins are opposed in all of the Ce–Ce pairs at 4.06 Å and in half at 5.53 Å. The spins form (111) layers 1.8 Å apart, two up and two down.", "This is the lowest state found from ten collinear starts. The list's distances and energies, per Ce, are from rougher runs with fewer k-points, on the structure relaxed from parallel spins. With the two compared states relaxed and with the full k-points, this state lies 145 meV per Ce below parallel spins. The list leaves out further states, from +0.1 up. In the list, the state at 0 is a metal.", "In our runs on such 4f spins, the parallel order and the best opposed one mostly lie within a few meV, so a difference this large probably comes from another filling of the 4f orbitals. So the order is in doubt."]}}